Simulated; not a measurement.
{"formula": "Li4RhH4", "space_group": "I4/m", "property": "plasma frequency and Fermi velocity", "method": {"name": "r²SCAN", "program": "The DFT code and BoltzTraP2 26.3.1", "known_error": "In our tests on 28 metals, its plasma frequencies missed the measured ones by 13% in the median and were mostly too high, most of all in the magnets Fe and FeSn, at 1.7 and 2.6 times the measured."}, "notes": ["BoltzTraP2 interpolated the bands from 352 irreducible k-points. The sums over the Fermi surface are at 300 K, without spin–orbit coupling. The plasma frequency is Drude's, unscreened. All electrons are taken to have one mean free path λ, which isn't calculated. Correlations that make electrons heavier are left out."], "structure": {"cell": {"a": 6.25, "c": 4.074}, "sites": [["Li", "8h", 0.2202, 0.3853, 0], ["Rh", "2a", 0, 0, 0], ["H", "8h", 0.0651, 0.7358, 0]], "relaxed_in": "r²SCAN", "starting_structure": "a measured one from the Crystallography Open Database"}, "values": {"plasma_frequency_eV": 4.01, "rms_fermi_velocity_1e5_m_per_s": 6.6, "resistivity_times_mean_free_path_1e-16_ohm_m2": 20.5, "lowest_plasma_frequency_eV": 3.46, "highest_plasma_frequency_eV": 4.93, "resistivity_times_mean_free_path_along_best_axis_1e-16_ohm_m2": 14.9, "resistivity_times_mean_free_path_along_worst_axis_1e-16_ohm_m2": 25.2}, "ground_state": {"method": "r²SCAN", "program": "dft", "energy_above_hull_meV_per_atom": 0, "magnetic_order": "none"}, "notes_on_the_results": {"notes": ["The plasma frequency is 3.46 eV in the ab plane and 4.93 along c, with a root mean square of 4.01. On their own k-mesh, these sums have 0.12 states per eV and atom at the Fermi level.", "The resistivity times λ is 25.2 × 10⁻¹⁶ Ω m² in the ab plane and 14.9 along c, with a harmonic mean of 20.5."]}, "run_times": {"this_property": ["r²SCAN single point with band energies (9 atoms, 640 k-points, bands at 168 k-points): 15 s on 4 vCPUs (Intel Xeon).", "r²SCAN single point with band energies, 2 runs (9 atoms, 640 k-points): 5 s (bands at 320 k-points) and 7 s (bands at 352 k-points) on 16 vCPUs (AMD EPYC).", "BoltzTraP2, band interpolation and Boltzmann transport, 2 runs (9 atoms, 2 bands): 8 s (168 irreducible k-points) and 8 s (352 irreducible k-points) on 4 vCPUs (AMD EPYC).", "Together these used 5.3 vCPU-minutes."]}}